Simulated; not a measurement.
{"material": "rutile TiO₂ with 2 Y for Ti and 1 O vacancy in 8 formula units, in the lowest arrangement found, as a (110) film at −2% biaxial strain", "wanted": "its permittivity, soft modes and gap, as a capacitor's dielectric", "series": ["rutile TiO₂ with 2 M for Ti and 1 O vacancy in 8 formula units, in the lowest arrangement found, as a (110) film at −2% biaxial strain: M changes", "rutile TiO₂ with 2 Y for Ti and 1 O vacancy in 8 formula units, in the lowest arrangement found, as a (hkl) film at −2% biaxial strain: the film's plane changes", "rutile TiO₂ with 2 Y for Ti and 1 O vacancy in 8 formula units, in the lowest arrangement found, as a (110) film under biaxial strain: the strain changes"], "method": "Plane-wave PAW DFT in VASP 6.6.1 (a patched build, r10), at 0 K and without spin, in a neutral periodic cell, Ti₆Y₂O₁₅. It has a cutoff of 600 eV, mostly the GW potentials, a correction for Pulay stress, and 16 k-points, moved a quarter of a step off Γ. The learned potential PET-MAD relaxed all 16 distinct arrangements of the added and missing atoms, and the film keeps the stress-free cell's. It then searched for distortions from 33 shaken starts, and PBEsol relaxed its lowest 3 minima and went on from the lowest. The arrangements had two searches, of which the second and longer favoured symmetric ones, and replaced the first only if PBEsol put it 3 meV per formula unit lower. As the cell repeats, its added Y atoms form endless sheets of sites under 4.7 Å apart. Each functional relaxed the atoms and the lattice itself, and went on downhill wherever a vibration at Γ was unstable, alone or with a strain, whose stiffness was taken from the learned potential. So only distortions with this cell's period were tried. The film is a bulk cell with no surfaces, which can stretch and shear out of its plane. Its strain is counted from the stress-free cell's lattice in the same functional, with the shear that its dopants' order gives it, and is positive in tension. Force constants are by central differences: along all 66 directions in PBEsol, and along the soft and polar ones (10 in r²SCAN+rVV10 and 19 in the LDA) in the others, with PBEsol's between the rest. Optical permittivities and Born charges are by perturbation theory, which VASP doesn't have for meta-GGAs. So each permittivity that is labelled r²SCAN+rVV10 has that functional's structure and forces, but PBEsol's optical part and Born charges on that structure. For fields of 1 MV/cm, the atoms are relaxed at fixed strain under the field's forces on their zero-field Born charges, with the symmetry that the field leaves. Gaps are on a finer mesh through Γ. A hybrid's is for the r²SCAN+rVV10 structure, as PBEsol's gap there plus the hybrid's change from it on a coarse mesh. The dielectric-dependent hybrid is PBE0 with its share of exact exchange set to 1 over PBEsol's mean optical permittivity there.", "definitions": "Permittivities are relative and at fixed strain, for one domain with classical ions at 0 K, and have no part from moving walls, hopping defects or carriers. a, b and c are the conventional axes of the ideal rutile structure, as this cell deforms them. Where it shears them, values along a, b and c are along the three perpendicular directions that lie nearest to them. A mean is a third of the trace. A numerical range is for every force constant being 0.1 eV/Å² stiffer or softer, and a permittivity is given as over a value where a direction that carries a dipole is too flat to resolve. The permittivity between two fields is the change in electric displacement over the change in field, each applied to the relaxed cell. An axis's soft mode is the lowest transverse vibration that gives at least a tenth of the ions' permittivity along it, or else the one that gives most. Where several give about a tenth, a slight change in the forces can change which that is. Even with no strain, a film's plane can split equal vibrations, and so their share. A negative frequency is an imaginary one. A polar distortion is one that allows a polarisation which the ions on their ideal sites wouldn't, and may be only a dopant's off-centring. Shifts are from the nearest ideal sites, less the anions' mean shift. Their polarisation has no part from the electrons, and includes that of the atoms that move around a dopant or vacancy, which isn't ferroelectricity. Space groups hold within 0.012 Å, and coordinations are Hoppe's effective ones. A cell's framework is the bonds of the cations on Ti's sites, up to 1.3 times each one's mean length. The cell counts as its phase while it keeps most of the ideal framework's bonds, gains few others, and keeps roughly its shape, so it may be tilted, distorted, or rebuilt around a dopant.", "known_errors": ["Against measurements, where the first method is judged by marks that were set beforehand. In these checks alone, a cell with any polar distortion counts as having a 1/ε of 0, since none of the measured crystals is ferroelectric.", "1/ε of rutile, anatase, SnO₂ and GeO₂ at room temperature, in r²SCAN+rVV10, PBEsol and the LDA: 7 values are off by a mean 27%, 31% and 21%, or with signs −23%, −31% and −19% (mark 20%). That misses.", "1/ε of rutile, titanates and BaZrO₃ under 50 K, in r²SCAN+rVV10, PBEsol and the LDA: 6 values are off by a mean 32%, 49% and 31%, or with signs −27%, −49% and −2.7% (mark 20%). That misses.", "1/ε between undoped oxides or their axes, in r²SCAN+rVV10, PBEsol and the LDA: 20 changes are off by 23%, 24% and 26% of their mean size (mark 50%); the sign is right in 20, 20 and 20 of 20 (mark 80%). That passes. Scored again afterwards, with each polar cell's own permittivity: 20 changes are off by 24%, 26% and 26% of their mean size; the sign is right in 20, 19 and 20 of 20.", "1/ε with doping or alloying, in rutile, perovskites and MgO, where Al in rutile has only a sign, in r²SCAN+rVV10, PBEsol and the LDA: 7 changes are off by 132%, 122% and 136% of their mean size (mark 50%); the sign is right in 8, 5 and 7 of 10 (mark 80%). That misses. Scored again afterwards, with each polar cell's own permittivity: 7 changes are off by 62%, 72% and 63% of their mean size; the sign is right in 8, 6 and 7 of 10.", "Anatase's soft mode under strain, with no measurement on strained rutile, in r²SCAN+rVV10, PBEsol and the LDA: 3 changes are off by 113%, 121% and 62% of their mean size (mark 50%); the sign is right in 3, 3 and 3 of 3 (mark 100%). That misses.", "SrTiO₃'s permittivity between ±1 MV/cm at room temperature, from a fit that is probably extrapolated, and which of two directions in rutile a field lowers more, in r²SCAN+rVV10, PBEsol and the LDA: 1 value is off by 39%, 54% and 17%, or with signs 39%, 54% and 17% (mark 30%); the sign is right in 1, 1 and 1 of 1 (mark 100%). That misses.", "Undoped oxides' soft modes at room temperature, in r²SCAN+rVV10, PBEsol and the LDA: 11 values are off by a mean 17%, 27% and 15%, or with signs −14%, −27% and −9% (mark 15%). That misses.", "Lattice constants from rutile to RuO₂, IrO₂ and SnO₂, in r²SCAN+rVV10, PBEsol and the LDA: 6 changes are off by 10%, 17% and 16% of their mean size (mark 20%); the sign is right in 6, 6 and 6 of 6 (mark 100%). That passes.", "Undoped oxides' lattice constants at room temperature, in r²SCAN+rVV10, PBEsol and the LDA: 12 values are off by a mean 0.2%, 0.3% and 1.2%, or with signs −0.2%, −0.3% and −1.2% (mark 0.5%). That passes.", "Undoped oxides' optical permittivity, which for the first method is PBEsol's on its structure, in r²SCAN+rVV10, PBEsol and the LDA: 7 values are off by a mean 15%, 16% and 15%, or with signs 15%, 16% and 15% (mark 10%). That misses.", "Undoped oxides' gaps, mostly optical ones, in HSE06, the dielectric-dependent hybrid, r²SCAN+rVV10, PBEsol and the LDA: 18 values are off by a mean 8%, 6%, 29%, 42% and 40%, or with signs −2.6%, 3.0%, −29%, −42% and −40% (mark 10%); 11 changes are off by 38%, 20%, 38%, 48% and 43% of their mean size (mark 50%); the sign is right in 10, 11, 10, 9 and 10 of 11 (mark 80%). That passes.", "Undoped rutile TiO₂ is much too soft here. Its permittivity in r²SCAN+rVV10 is about 270 along a and 440 along c, against a measured 90 and 167 at room temperature, and 115 and 251 at 4 K (Samara and Peercy). So it probably turns polar too readily with strain or dopants. In PBEsol even the stress-free crystal distorts, by its vibration at (½, ½, ¼), which the real one doesn't.", "A ferroelectric cell's permittivity is that of one frozen domain. So a dopant or strain that makes it more polar can lower it here, and yet raise it at room temperature, by bringing the Curie point nearer. No such permittivity has a check against measurements.", "A finer k-mesh moved a soft mode's force constant by up to 0.1 eV/Å² in rutile, anatase and SrTiO₃, which is about 3% of a permittivity of 100, and 30% of one of 1,000. Equivalent axes can differ by as much. Four cases were repeated whole on finer meshes, which moved their gaps by under 1%.", "In the first 63 repeats in Quantum ESPRESSO, with other potentials, PBEsol's 1/ε differed by a median 3%. Soft crystals differed more: KTaO₃'s permittivity was about 330 here and 2,500 there, and BaO's 109 and 75.", "A doped cell is one arrangement, and not an average over them. So the arrangement, and the cell's shape, can decide the sign of a change, and of a trend with the share.", "The learned potential slightly favours polar forms. Of the first 135 cells that were searched again from another seed, two ended lower, by 1 and 4 meV per formula unit. "], "doubts": ["Some of these results are doubtful; see the notes after them."], "static_permittivity_normal_to_the_film": {"r²SCAN+rVV10": 14.8, "PBEsol": 16.1, "LDA": 15.5}, "static_permittivity_along_a_b_c": {"r²SCAN+rVV10": [24.1, 29.7, 40.4], "PBEsol": [23.0, 30.6, "over 42"], "LDA": [24.2, 30.9, 36.4]}, "mean_static_permittivity": {"r²SCAN+rVV10": 31.4, "PBEsol": "over 31", "LDA": 30.5}, "principal_static_permittivities": {"r²SCAN+rVV10": [14.5, 37.5, 42.2], "PBEsol": [15.5, 38.1, "over 42"], "LDA": [14.9, 36.3, 40.3]}, "optical_permittivity_along_a_b_c": {"PBEsol on the r²SCAN+rVV10 structure": [5.22, 5.21, 5.79], "PBEsol": [5.19, 5.17, 5.8], "LDA": [5.35, 5.3, 5.92]}, "normal to the film": {"static_permittivity's_numerical_range": {"r²SCAN+rVV10": [14.0, "no upper bound"], "PBEsol": [15.0, 20.2], "LDA": [14.7, 19.2]}, "permittivity_between_fields_of_±1_MV_per_cm": {"r²SCAN+rVV10": 14.9, "PBEsol": 16.2, "LDA": 15.5}, "polarisation_gained_in_each_field_uC_per_cm2": {"r²SCAN+rVV10": [1.23, 1.23], "PBEsol": [1.35, 1.33], "LDA": [1.28, 1.29]}, "energy_stored_in_each_field_J_per_cm3": {"r²SCAN+rVV10": [0.61, 0.62], "PBEsol": [0.68, 0.66], "LDA": [0.64, 0.65]}}, "soft_mode_along_a_b_c_per_cm": {"r²SCAN+rVV10": [24, 24, 73], "PBEsol": [259, 45, -4], "LDA": [263, 31, 61]}, "its_share_of_the_ions'_permittivity": {"r²SCAN+rVV10": [0.1, 0.2, 0.13], "PBEsol": [0.21, 0.3, 0.62], "LDA": [0.12, 0.26, 0.11]}, "the_cell's_lowest_and_highest_optical_vibration_per_cm": {"PBEsol": [-4, 844]}, "gap_eV": {"r²SCAN+rVV10": 3.12, "PBEsol": 2.78, "LDA": 2.71, "HSE06": 4.35, "dielectric-dependent hybrid": 4.47}, "dielectric-dependent_hybrid's_share_of_exact_exchange": 0.185, "space_group": {"r²SCAN+rVV10": "P1, with a polar distortion", "PBEsol": "Cm, with a polar distortion", "LDA": "P1, with a polar distortion"}, "a_b_c_A": {"r²SCAN+rVV10": [4.769, 4.759, 3.08], "PBEsol": [4.801, 4.783, 3.064], "LDA": [4.735, 4.707, 3.043]}, "angles_deg": {"r²SCAN+rVV10": [90.1, 90.0, 81.5], "PBEsol": [90.0, 90.0, 80.9], "LDA": [90.2, 90.2, 81.7]}, "volume_per_formula_unit_A3": {"r²SCAN+rVV10": 34.56, "PBEsol": 34.74, "LDA": 33.56}, "mean_polar_shift_of_Ti_along_a_b_c_A": {"r²SCAN+rVV10": [0.09, 0.09, 0.002], "PBEsol": [0.087, 0.09, 0.0], "LDA": [0.077, 0.085, 0.006]}, "polarisation_of_the_ions'_shifts_by_formal_charges_uC_per_cm2": {"r²SCAN+rVV10": 9.3, "PBEsol": 7.5, "LDA": 7.7}, "saddles_that_it_left": {"r²SCAN+rVV10": ["Cm, with a vibration of 19i per cm, for a gain of 0.17 meV per formula unit"], "LDA": ["Cm, with a vibration of 19i per cm, for a gain of 0.40 meV per formula unit"]}, "as_a_film": {"normal_along_a_b_c": [0.71, 0.71, 0.0], "mean_stress_in_the_plane_GPa": {"r²SCAN+rVV10": -7.9, "PBEsol": -6.2, "LDA": -6.4}, "energy_over_the_stress-free_cell_meV_per_formula_unit": {"r²SCAN+rVV10": 37.8, "PBEsol": 34.1, "LDA": 34.3}}, "what_explains_them_in_r²SCAN+rVV10": {"by_element": {"Ti": {"mean_bond_A": 1.887, "shortest_bond_A": 1.758, "coordination": 4.9, "largest_shift_A": 0.52, "mean_PBEsol_born_charge_along_a_b_c_e": [5.07, 5.07, 5.82]}, "Y": {"mean_bond_A": 2.219, "shortest_bond_A": 2.148, "coordination": 5.7, "largest_shift_A": 0.31, "mean_PBEsol_born_charge_along_a_b_c_e": [4.0, 3.98, 4.71]}, "O": {"largest_shift_A": 0.39, "mean_PBEsol_born_charge_along_a_b_c_e": [-2.56, -2.56, -2.96]}}, "framework's_bonds": {"ideal": 45, "lost": 1, "new": 0}, "cations_on_the_sites_beside_each_anion_vacancy": ["Ti Ti Ti"], "valence_edge": {"over_the_mean_potential_at_the_oxygen_cores_eV": 122.4, "elements'_shares": {"O": 0.98}}, "conduction_edge": {"over_the_mean_potential_at_the_oxygen_cores_eV": 125.52, "elements'_shares": {"Ti": 0.93, "O": 0.05}}}, "changes": {"from": "rutile TiO₂ with 2 Y for Ti and 1 O vacancy in 8 formula units, in the lowest arrangement found, as a (110) film at 0% biaxial strain", "1000 over the static permittivity normal to the film": {"r²SCAN+rVV10": -6.1, "PBEsol": -8.7, "LDA": -7.3, "methods_agree_on_the_sign": "yes"}, "1000 over the mean static permittivity": {"r²SCAN+rVV10": 2.7, "PBEsol": -0.2, "LDA": 2.0, "methods_agree_on_the_sign": "too close to tell", "note": "In PBEsol this change is only an estimate, since a direction in this cell is too flat to resolve. With a force constant of 0.02 eV/Å² there, 1000 over that cell's permittivity is 28.1, but it could be from 0 to 32.5."}, "the permittivity between fields of ±1 MV/cm normal to the film": {"r²SCAN+rVV10": 1.3, "PBEsol": 2.1, "LDA": 1.6, "methods_agree_on_the_sign": "yes"}, "the gap, in eV": {"r²SCAN+rVV10": 0.16, "PBEsol": 0.21, "LDA": 0.17, "HSE06": 0.17, "dielectric-dependent hybrid": 0.21, "methods_agree_on_the_sign": "yes"}}, "r²SCAN+rVV10_structure": {"cell_A": [[5.115, 5.094, -0.008], [4.397, -4.397, 0.0], [-4.756, -0.348, -6.155]], "fractional_positions": {"Ti": "0.3526 0.8860 0.7823; 0.0739 0.6132 0.2174; 0.8858 0.3728 0.7328; 0.3208 0.2490 0.4995; 0.6473 0.1301 0.2657; 0.8144 0.7447 0.5007", "Y": "0.9634 0.0272 0.0031; 0.4661 0.4834 0.9975", "O": "0.3726 0.1346 0.7090; 0.3813 0.5691 0.7230; 0.0667 0.7432 0.4993; 0.1773 0.3684 0.2911; 0.1465 0.9335 0.2753; 0.1541 0.4983 0.9895; 0.8560 0.0565 0.7075; 0.8442 0.6680 0.7254; 0.5668 0.2414 0.5013; 0.9287 0.2610 0.4982; 0.6229 0.4443 0.2916; 0.3026 0.0036 0.9991; 0.6596 0.0125 0.0094; 0.6428 0.8350 0.2786; 0.8084 0.4743 0.0025"}}, "notes_on_the_results": {"doubts": ["In r²SCAN+rVV10 a vibration that carries a dipole is so soft that the static permittivity normal to the film is uncertain by more than 20%.", "The dopants have one of several orientations to the film, the same at every strain. In the stress-free cell, PBEsol's permittivity is 14.1 normal to this plane, and 14.1 to 46.4 over the planes that are equivalent without dopants or distortions.", "In r²SCAN+rVV10, PBEsol and the LDA the cell is polar, so its permittivity may be a frozen ferroelectric's, and far from that at room temperature.", "In PBEsol a vibration is so flat that the space group, and the directions of any tilts or polarisation, aren't settled."]}, "run_times": ["a search with the learned potential PET-MAD, 2 runs (23 atoms): 112 to 125 s each on 16 vCPUs (AMD EPYC).", "a search with the learned potential PET-MAD (23 atoms): 186 s on 32 vCPUs (AMD EPYC).", "PBEsol relaxation in VASP, 6 runs (23 atoms): 156 to 688 s each on 16 vCPUs (AMD EPYC).", "PBEsol forces on displaced atoms in VASP, 10 runs (23 atoms): 904 to 1,573 s each on 16 vCPUs (AMD EPYC, Intel Xeon).", "r²SCAN+rVV10 relaxation in VASP, 7 runs (23 atoms): 733 to 1,422 s each on 16 vCPUs (AMD EPYC, Intel Xeon).", "PBEsol permittivity and Born charges by perturbation theory in VASP, 3 runs (23 atoms): 996 to 1,600 s each on 16 vCPUs (AMD EPYC, Intel Xeon).", "r²SCAN+rVV10 forces on displaced atoms in VASP, 15 runs (23 atoms): 797 to 1,349 s each on 16 vCPUs (AMD EPYC, Intel Xeon).", "r²SCAN+rVV10 relaxation under constant forces in VASP, 6 runs (23 atoms): 515 to 1,503 s each on 16 vCPUs (Intel Xeon).", "r²SCAN+rVV10 levels on a fine mesh in VASP (23 atoms): 425 s on 16 vCPUs (Intel Xeon).", "PBEsol relaxation under constant forces in VASP, 2 runs (23 atoms): 388 to 457 s each on 16 vCPUs (AMD EPYC).", "PBEsol levels on a fine mesh in VASP, 3 runs (23 atoms): 253 to 409 s each on 16 vCPUs (AMD EPYC, Intel Xeon).", "LDA relaxation in VASP, 3 runs (23 atoms): 249 to 817 s each on 16 vCPUs (AMD EPYC, Intel Xeon).", "LDA forces on displaced atoms in VASP, 7 runs (23 atoms): 475 to 1,406 s each on 16 vCPUs (AMD EPYC).", "LDA permittivity and Born charges by perturbation theory in VASP (23 atoms): 928 s on 16 vCPUs (AMD EPYC).", "LDA relaxation under constant forces in VASP, 2 runs (23 atoms): 351 to 372 s each on 16 vCPUs (AMD EPYC, Intel Xeon).", "LDA levels on a fine mesh in VASP (23 atoms): 343 s on 16 vCPUs (AMD EPYC).", "HSE06 single point in VASP, 2 runs (23 atoms): 580 to 970 s each on 32 vCPUs (AMD EPYC).", "dielectric-dependent hybrid single point in VASP (23 atoms): 578 s on 32 vCPUs (Intel Xeon)."]}